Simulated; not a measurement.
{"formula": "Gd2RhAl3", "space_group": "P6_3/mmc", "property": "Mössbauer parameters", "of": {"nucleus": "155Gd"}, "method": {"name": "r²SCAN", "program": "dft", "known_error": "In our tests its isomer shifts missed 17 measured ones by 0.02 mm/s on average, of a range of 0.7."}, "notes": ["The parameters are for atoms at rest. Velocities are for the γ ray of 86.5 keV. The coupling is eQVzz, for the ground level's tabulated quadrupole moment Q of +1270 mb (Stone, IAEA, INDC(NDS)-0833, 2021).", "The isomer shift is against a source in SmPd₃, from the density at the nucleus by a straight line that is fitted to the measured shifts of 17 sites. Thirteen of those sites are in closely related silicides, and none is in an oxide. In our tests on three metals, Vzz was 0.4 to 1.6 times the measured one.", "Spin–orbit coupling is left out, which can move the gradients at and beside Gd. In our tests it moved some heavy elements' by next to nothing, and Bi's in Bi₂Se₃ by over half.", "The gradients are those of the magnetic state, whose order, uneven filling of the orbitals or slight distortion can give a site a gradient or an asymmetry that the structure's symmetry forbids.", "The remaining notes are on the crystal's structure and ground state.", "r²SCAN can choose the wrong magnetic order in a metal."], "caution": "The crystal's structure or ground state is in some doubt; see the notes after the results.", "structure": {"cell": {"a": 5.575, "c": 8.677}, "sites": [["Gd", "4f", "1/3", "2/3", 0.0555], ["Rh", "2a", 0, 0, 0], ["Al", "6h", 0.8381, 0.6762, 0.25]], "relaxed_in": "r²SCAN", "starting_structure": "a calculated one from the Alexandria database"}, "values": {"sites": {"Gd": {"isomer_shift_mm_per_s": 0.27, "quadrupole_coupling_mm_per_s": 2.77, "Vzz_1e21_V_per_m2": 6.29, "asymmetry": 0.1, "Vzz_axis": "along c (towards a neighbouring Gd)"}}}, "ground_state": {"method": "r²SCAN", "program": "dft", "energy_above_hull_meV_per_atom": 0, "magnetic_order": "antiferromagnetic", "kind_of_order_is_decided_in_this_method": false}, "notes_on_the_results": {"notes": ["No hyperfine field is given, since in our tests at Eu and Gd its contact part was 3 to 8 times the whole measured field.", "The remaining notes are on the crystal's structure and ground state.", "The magnetic order is undecided, since the lowest states are too close to rank with confidence."]}, "run_times": {"this_property": ["r²SCAN single point with electric field gradients, 2 runs (24 atoms, spin-polarised): 2.7 min (192 k-points) and 3.1 min (400 k-points) on 16 vCPUs (Intel Xeon)."]}}